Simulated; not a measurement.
{"formula": "Pt7Zn", "space_group": "Fm-3m", "property": "Bader charges", "method": {"name": "r²SCAN, with Bader's analysis of the density", "program": "our DFT code", "known_error": "In our tests on over 100 crystals, our DFT code's and VASP's mean charges of an element differed by 0.01 e in the median, and by about 0.3 e at most, in perchlorates, where our DFT code's match a calculation with all the electrons."}, "notes": ["Sites are numbered by element in the order of the structure's list, and are given only where an element's atoms differ by 0.05 e or more.", "A Bader charge is not an oxidation state: in a salt it's usually smaller, and in an alloy it also counts how the atoms share the space.", "Our own script averages the atoms' charges, and gives any maximum of the density on a bond between two like atoms of a non-metal or metalloid to those atoms.", "Electrons between the atoms, as in an electride, count as an atom's unless the density has a maximum there.", "The values leave out spin–orbit coupling."], "structure": {"cell": {"a": 7.836}, "sites": [["Pt", "4a", 0, 0, 0], ["Pt", "24d", 0, 0.25, 0.25], ["Zn", "4b", 0.5, 0.5, 0.5]], "relaxed_in": "r²SCAN", "starting_structure": "a calculated one from the Open Quantum Materials Database"}, "values": {"mean_charges_e": {"Pt": -0.12, "Zn": 0.83}, "charges_of_unlike_sites_e": {"Pt1": -0.01, "Pt2": -0.14}, "mean_basin_volumes_Å3": {"Pt": 15.8, "Zn": 9.9}}, "ground_state": {"method": "r²SCAN", "program": "our DFT code", "energy_above_hull_meV_per_atom": 0, "magnetic_order": "none"}, "run_times": {"this_property": ["Our DFT code, r²SCAN single point with Bader charges (8 atoms, 9×9×9 k-mesh): 12 s on 4 vCPUs (AMD EPYC)."]}}